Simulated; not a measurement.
{"material": "amorphous SiO₂/largely crystalline HfO₂ with an oxide layer of 50% La and 50% Li", "family": "dipole layers between amorphous silica and largely crystalline hafnia", "design": {"dopant": "La", "codopant": "Li", "share": 50}, "added_cations_1e14_per_cm2": {"La": 3.63, "Li": 3.63}, "method": "Learned potentials made this structure. NEP89 quenched the two films, and PET-MAD relaxed them, and then, with every mass set to 25 u, melted the middle of the stack at 5000 K, held it at 3200 K for 4.5 ps, cooled it to 1400 K in 9 ps and then to 100 K, and relaxed it. r²SCAN at 500 eV (PAW, Γ point, dipole correction) then relaxed it for up to 12 steps, towards 0.12 eV/Å. Atoms tagged 0 stayed where the potentials put them, and those tagged 2 moved as one body. The undoped stacks' and crystalline oxides' values were calculated beforehand in the DFT code, with the same PAW files. A threshold shift is the vacuum step of a blank, which is the same stack with a layer of HfO₂, less this stack's.", "check_against_measurements": "This method missed its check: for six elements, differences between mean shifts were 0.32 V off, where 0.25 was allowed and predicting no change gives 0.44. That supports a large change's direction, and not its size. The other quantities are unchecked. No measured shift was compared for Li.", "limits": "There is no silicon channel, gate metal or fixed charge, and the layer was put at the interface by hand. The potentials have no explicit long-range electrostatics. PET-MAD's energies favour large dipoles more than r²SCAN's do, so it probably exaggerates differences between layers. The slab's free faces can set its gap. The melt's height is fixed by an assumed volume for each oxide, which the added thickness mostly repeats.", "note": "This is one small glass. Its step scatters from glass to glass by 0.6 to 1.2 V, depending on the layer, so only the mean of many is a prediction. A state's shares are as the DFT code divides it among the atoms, and another division would give other shares.", "zero_of_the_shifts": "The blank only adds HfO₂ to HfO₂, which should shift nothing, yet its vacuum step lies 0.26 ± 0.05 V from that of the stack with no layer, for an unknown cause. So the zero of these shifts is unsure by about that much, and those from the blank were mostly more negative than the measured ones.", "threshold_shift_of_all_cells_V": {"mean": -0.989, "standard_error": 0.079, "cells": 128, "mean_from_the_stack_with_no_layer": -0.724}, "r2SCAN": {"vacuum_step_hafnia_less_silica_eV": -0.506, "slab_gap_eV": 4.259, "highest_filled_state_shares": {"O": 0.93, "Si": 0.04, "Hf": 0.0, "La": 0.01, "Li": 0.02}, "lowest_empty_state_shares": {"O": 0.12, "Si": 0.01, "Hf": 0.01, "La": 0.85, "Li": 0.01}, "threshold_shift_V": -1.417, "largest_force_left_eV_per_angstrom": 0.059, "dopants": {"La": {"effective_coordination_number": 4.83, "oxygen_bond_angstrom": 2.404, "share_of_its_oxygens_on_Si": 0.47, "share_of_its_oxygens_on_Hf": 0.53}, "Li": {"effective_coordination_number": 2.86, "oxygen_bond_angstrom": 1.907, "share_of_its_oxygens_on_Si": 0.79, "share_of_its_oxygens_on_Hf": 0.21}}, "Si_O_Si_bridges": 43, "oxygens_on_one_Si": 10, "O_O_bonds": 0}, "structure_from_the_learned_potentials": {"cell_angstrom": [10.5, 10.5, 28.0], "elements": "O O O O O Si O Si O O O O Si O Si O Si O Si O O O O Si O Si Si Si O Si O O O Si O Si Si O Si Si O O Si O O Si O Si O O O O O O O Si Si O O O O Si O O O O O O Si O O Si O O O O Hf O Hf Hf Hf Hf O O O O O O O Hf O O O O O O Hf O Hf Hf O O O O O O Hf O O O O Hf O Hf O O O Hf O Hf O O O O Hf O O O O O Hf Hf Hf O O Hf Hf O O Hf O Hf Hf Hf O La Li Li O O O La O Li La O La Li O O", "tags": "1110100010101001100111111110100100011111110100100011001110100000010000101121112222212122212111212212111121221121212122222211221222121111121121121111111111111111", "positions_angstrom": [[4.713, 1.283, 10.508], [2.046, 7.832, 9.698], [3.227, 5.273, 11.956], [7.817, 4.798, 7.835], [8.35, 5.881, 11.968], [1.522, 1.25, 6.084], [5.402, 3.393, 7.578], [4.64, 0.647, 6.215], [6.79, 8.04, 11.737], [2.52, 8.545, 5.264], [4.176, 4.502, 9.644], [1.077, 5.396, 6.565], [4.721, 0.202, 9.309], [9.558, 6.74, 7.796], [8.636, 4.002, 6.679], [9.528, 0.929, 9.126], [1.417, 8.425, 11.073], [3.071, 0.876, 5.97], [10.462, 2.067, 8.437], [4.479, 7.094, 10.125], [2.678, 9.06, 11.904], [7.442, 6.661, 9.59], [6.224, 0.06, 12.248], [8.995, 4.546, 11.237], [0.413, 9.644, 10.637], [3.079, 9.658, 13.33], [3.964, 7.653, 15.355], [1.106, 8.886, 5.981], [8.324, 9.967, 10.858], [4.436, 5.568, 5.583], [0.708, 10.421, 5.521], [0.692, 2.772, 9.759], [4.964, 9.688, 5.582], [10.241, 6.297, 6.377], [1.336, 2.779, 5.478], [6.812, 9.535, 11.123], [4.305, 5.702, 10.818], [7.99, 3.382, 11.004], [5.02, 1.174, 12.126], [9.714, 0.21, 10.584], [3.817, 0.597, 13.07], [9.612, 5.169, 9.83], [2.011, 4.146, 6.111], [10.114, 1.364, 11.7], [1.316, 8.785, 7.608], [4.153, 4.334, 8.063], [1.83, 2.536, 12.385], [5.995, 3.208, 6.054], [0.04, 7.7, 5.599], [4.352, 5.691, 7.204], [0.502, 8.196, 17.046], [1.835, 9.871, 14.303], [7.597, 3.036, 5.948], [9.241, 5.176, 5.709], [3.222, 10.101, 9.236], [0.581, 2.676, 11.39], [7.059, 6.528, 11.221], [9.753, 3.099, 7.42], [0.718, 7.308, 11.961], [5.626, 4.54, 5.189], [3.855, 8.33, 7.503], [4.02, 8.399, 5.873], [4.667, 7.1, 5.137], [5.421, 1.825, 5.45], [1.115, 1.322, 7.629], [5.898, 9.62, 9.745], [2.792, 3.655, 7.464], [5.012, 0.698, 7.799], [2.661, 8.774, 8.525], [3.067, 4.83, 5.069], [5.212, 2.668, 12.644], [8.626, 5.834, 8.765], [5.758, 0.904, 15.466], [9.25, 3.123, 19.094], [2.203, 2.041, 22.93], [0.435, 5.669, 17.251], [3.899, 9.514, 18.751], [7.318, 8.173, 17.105], [7.453, 8.439, 22.503], [2.201, 5.853, 21.408], [0.452, 8.44, 22.505], [0.453, 3.189, 22.505], [7.453, 6.966, 21.115], [9.268, 0.359, 19.251], [0.452, 9.691, 20.921], [10.407, 4.085, 11.962], [0.453, 1.718, 21.115], [5.703, 7.294, 22.929], [0.453, 4.44, 20.922], [5.777, 6.777, 17.427], [9.2, 9.733, 22.876], [3.878, 5.736, 17.401], [2.126, 5.648, 19.251], [2.217, 8.332, 18.934], [9.201, 2.041, 22.929], [0.365, 2.886, 17.188], [3.953, 8.439, 22.506], [7.451, 1.716, 21.115], [5.723, 1.424, 17.341], [5.702, 5.852, 21.407], [7.486, 5.638, 17.296], [2.158, 3.145, 18.95], [5.724, 5.32, 19.208], [3.797, 0.375, 17.252], [2.202, 7.292, 22.931], [9.203, 8.356, 18.855], [5.701, 0.603, 21.404], [9.202, 7.292, 22.93], [5.656, 0.329, 19.201], [5.588, 8.226, 18.932], [3.95, 4.439, 20.924], [0.461, 9.528, 18.714], [7.452, 9.69, 20.919], [2.092, 6.893, 17.487], [3.95, 9.689, 20.922], [4.351, 2.89, 17.654], [2.2, 9.734, 22.879], [2.201, 0.604, 21.406], [0.452, 6.967, 21.116], [9.202, 0.604, 21.404], [5.702, 2.043, 22.93], [5.701, 4.484, 22.881], [7.531, 0.214, 17.372], [9.225, 5.644, 19.236], [7.452, 3.188, 22.505], [3.952, 1.717, 21.116], [5.322, 6.796, 15.419], [3.952, 6.965, 21.119], [7.45, 4.44, 20.922], [2.199, 4.484, 22.882], [7.618, 4.356, 18.84], [9.202, 5.853, 21.406], [7.41, 9.361, 18.819], [5.844, 5.467, 11.499], [9.556, 9.774, 14.052], [2.178, 1.747, 17.47], [3.818, 4.38, 18.837], [9.202, 4.482, 22.878], [2.196, 0.37, 19.252], [9.181, 1.671, 17.591], [5.703, 9.734, 22.878], [0.415, 4.262, 18.746], [9.195, 6.957, 17.299], [3.952, 3.188, 22.506], [7.224, 2.764, 17.684], [3.39, 3.568, 13.711], [6.278, 3.586, 11.393], [3.897, 0.629, 15.33], [2.514, 6.9, 15.289], [4.164, 8.772, 14.172], [2.508, 2.164, 15.444], [0.314, 7.858, 14.309], [8.912, 1.446, 15.587], [1.356, 5.614, 11.541], [7.564, 9.888, 15.132], [3.893, 8.267, 16.91], [0.288, 1.172, 14.448], [5.513, 7.621, 8.817], [0.524, 0.419, 17.221], [9.055, 7.181, 15.369]]}, "structure_after_r2SCAN": {"cell_angstrom": [10.5, 10.5, 28.0], "elements": "O O O O O Si O Si O O O O Si O Si O Si O Si O O O O Si O Si Si Si O Si O O O Si O Si Si O Si Si O O Si O O Si O Si O O O O O O O Si Si O O O O Si O O O O O O Si O O Si O O O O Hf O Hf Hf Hf Hf O O O O O O O Hf O O O O O O Hf O Hf Hf O O O O O O Hf O O O O Hf O Hf O O O Hf O Hf O O O O Hf O O O O O Hf Hf Hf O O Hf Hf O O Hf O Hf Hf Hf O La Li Li O O O La O Li La O La Li O O", "tags": "1110100010101001100111111110100100011111110100100011001110100000010000101121112222212122212111212212111121221121212122222211221222121111121121121111111111111111", "positions_angstrom": [[4.689, 1.286, 10.503], [2.049, 7.728, 9.602], [3.223, 5.302, 11.949], [7.817, 4.798, 7.835], [8.352, 5.842, 11.964], [1.522, 1.25, 6.084], [5.402, 3.393, 7.578], [4.64, 0.647, 6.215], [6.837, 8.047, 11.745], [2.52, 8.545, 5.264], [4.155, 4.537, 9.636], [1.077, 5.396, 6.565], [4.688, 0.212, 9.305], [9.558, 6.74, 7.796], [8.636, 4.002, 6.679], [9.472, 0.956, 9.059], [1.195, 8.285, 10.862], [3.071, 0.876, 5.97], [10.462, 2.067, 8.437], [4.517, 7.119, 10.174], [2.31, 9.06, 11.737], [7.462, 6.673, 9.597], [6.109, 0.014, 12.263], [8.98, 4.487, 11.241], [0.156, 9.438, 10.348], [2.837, 9.537, 13.149], [3.616, 7.36, 14.97], [1.106, 8.886, 5.981], [8.191, 10.095, 10.805], [4.436, 5.568, 5.583], [0.708, 10.421, 5.521], [0.712, 2.781, 9.715], [4.964, 9.688, 5.582], [10.241, 6.297, 6.377], [1.336, 2.779, 5.478], [6.739, 9.538, 11.114], [4.322, 5.708, 10.829], [7.972, 3.311, 11.099], [4.88, 1.129, 12.139], [9.639, 0.169, 10.474], [3.638, 0.43, 12.906], [9.567, 5.091, 9.816], [2.011, 4.146, 6.111], [10.213, 1.26, 11.58], [1.316, 8.785, 7.608], [4.153, 4.334, 8.063], [1.887, 2.54, 12.289], [5.995, 3.208, 6.054], [0.04, 7.7, 5.599], [4.352, 5.691, 7.204], [0.117, 7.983, 16.659], [1.665, 9.791, 14.201], [7.597, 3.036, 5.948], [9.241, 5.176, 5.709], [3.186, 10.109, 9.232], [0.628, 2.634, 11.334], [7.068, 6.519, 11.223], [9.753, 3.099, 7.42], [0.525, 7.127, 11.708], [5.626, 4.54, 5.189], [3.855, 8.33, 7.503], [4.02, 8.399, 5.873], [4.667, 7.1, 5.137], [5.421, 1.825, 5.45], [1.115, 1.322, 7.629], [5.824, 9.588, 9.741], [2.792, 3.655, 7.464], [5.012, 0.698, 7.799], [2.661, 8.774, 8.525], [3.067, 4.83, 5.069], [5.07, 2.596, 12.724], [8.626, 5.834, 8.765], [5.384, 0.704, 15.129], [8.845, 2.927, 18.723], [1.791, 1.821, 22.543], [-0.001, 5.46, 16.827], [3.516, 9.264, 18.38], [6.84, 7.939, 16.739], [7.041, 8.219, 22.116], [1.789, 5.632, 21.02], [0.04, 8.22, 22.118], [0.041, 2.968, 22.118], [7.041, 6.746, 20.728], [8.886, 0.143, 18.879], [0.04, 9.47, 20.533], [10.402, 4.006, 11.938], [0.041, 1.497, 20.728], [5.292, 7.074, 22.542], [0.041, 4.22, 20.535], [5.36, 6.53, 17.057], [8.788, 9.513, 22.489], [3.425, 5.452, 16.987], [1.694, 5.444, 18.856], [1.833, 8.109, 18.517], [8.789, 1.821, 22.542], [-0.023, 2.665, 16.826], [3.541, 8.218, 22.119], [7.039, 1.496, 20.728], [5.353, 1.181, 16.992], [5.29, 5.632, 21.02], [7.104, 5.41, 16.88], [1.742, 2.945, 18.617], [5.315, 5.12, 18.796], [3.414, 0.137, 16.905], [1.79, 7.072, 22.544], [8.788, 8.15, 18.425], [5.289, 0.383, 21.017], [8.79, 7.072, 22.543], [5.27, 0.078, 18.83], [5.165, 7.968, 18.6], [3.538, 4.218, 20.537], [0.064, 9.315, 18.323], [7.04, 9.469, 20.532], [1.671, 6.656, 17.095], [3.538, 9.468, 20.534], [3.984, 2.638, 17.378], [1.788, 9.514, 22.492], [1.79, 0.383, 21.018], [0.041, 6.746, 20.729], [8.79, 0.384, 21.017], [5.29, 1.823, 22.542], [5.29, 4.264, 22.494], [7.154, -0.014, 17.014], [8.814, 5.438, 18.849], [7.04, 2.968, 22.118], [3.54, 1.496, 20.729], [4.885, 6.372, 15.024], [3.54, 6.745, 20.732], [7.038, 4.219, 20.535], [1.787, 4.263, 22.495], [7.216, 4.154, 18.45], [8.79, 5.633, 21.019], [6.973, 9.118, 18.445], [5.859, 5.453, 11.501], [9.332, 9.711, 13.665], [1.811, 1.528, 17.19], [3.404, 4.158, 18.468], [8.79, 4.262, 22.491], [1.786, 0.141, 18.884], [8.77, 1.466, 17.254], [5.291, 9.514, 22.491], [-0.001, 4.066, 18.354], [8.76, 6.777, 16.878], [3.54, 2.968, 22.119], [6.829, 2.547, 17.324], [3.277, 3.665, 13.777], [6.333, 3.582, 11.74], [3.468, 0.547, 15.028], [2.132, 6.671, 14.914], [3.884, 8.476, 13.813], [2.207, 2.074, 15.226], [-0.019, 7.801, 13.993], [8.535, 1.266, 15.255], [1.379, 5.512, 11.448], [7.281, 9.736, 14.732], [3.607, 7.985, 16.516], [0.024, 1.104, 14.252], [5.515, 7.659, 8.84], [0.145, 0.211, 16.845], [8.612, 7.222, 14.987]]}, "run_times": ["melt and quench of 2 cells with the learned potential PET-MAD, 64 runs (160 atoms): 3,018 to 5,734 s each on 4 vCPUs (AMD EPYC, Intel Xeon).", "r²SCAN relaxation, 128 runs (160 atoms): 147 to 932 s each on 16 vCPUs (AMD EPYC, Intel Xeon).", "HSE06 single point, 4 runs (160 atoms): 391 to 880 s each on 16 vCPUs (AMD EPYC, Intel Xeon)."]}